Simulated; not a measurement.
{"material": "amorphous Al₆₁Ba₃₉ oxynitride with 17% N", "nominal_atomic_percent": {"Al": 27.69, "Ba": 17.71, "N": 9.28, "O": 45.32}, "how_its_cells_were_made": "The learned potential PET-MAD-S 1.6 cooled 6 melts of about 98 atoms (starting temperature 3600 to 4000 K) at 79 to 89 K/ps, with its pressure corrected to DFT's, to 45% of their starting temperature, and then to 300 K in a few ps. VASP, in r²SCAN+rVV10 without spin, then relaxed each glass's atoms and volume at 0 K. Springs kept the hot anions from pairing. So fast a quench leaves more disorder than a real glass has, and the composition may really crystallise or unmix.", "cell": "Number 2 of 6. One cell's values scatter about the glass's.", "atoms_in_the_cell": {"Al": 27, "Ba": 18, "N": 9, "O": 45}, "structure": {"method": "A learned potential's quench, last relaxed in r²SCAN+rVV10 by our DFT code.", "cubic_cell_side_angstrom": 11.531, "positions_angstrom": {"Al": [[11.3, 6.21, 5.82], [1.96, 2.32, 2.44], [7.93, 6.64, 11.06], [6.3, 3.46, 5.56], [2.94, 7.15, 10.64], [7.55, 9.44, 9.92], [10.81, 2.17, 0.81], [9.97, 4.49, 9.94], [5.01, 0.7, 10.35], [1.42, 5.13, 8.46], [0.58, 9.29, 5.78], [5.77, 5.97, 5.42], [5.34, 7.34, 11.5], [7.39, 0.28, 5.16], [1.47, 0.77, 5.31], [4.63, 1.67, 1.16], [0.6, 8.4, 0.92], [4.46, 1.32, 4.03], [8.89, 5.04, 4.85], [11.29, 3.53, 3.89], [4.69, 9.78, 9.37], [7.36, 7.89, 1.59], [9.65, 6.96, 2.25], [10.4, 10.95, 10.8], [9.08, 10.59, 7.69], [11.39, 11.4, 7.86], [6.52, 9.04, 7.13]], "Ba": [[3.59, 7.31, 7.23], [10.95, 8.08, 9.23], [0.96, 4.94, 0.52], [8.23, 1.55, 9.76], [2.48, 10.88, 0.36], [7.59, 5.79, 7.96], [5.09, 0.63, 7.18], [4.87, 4.9, 2.36], [8.83, 8.51, 5.09], [1.89, 6.83, 3.54], [3.58, 9.85, 4.01], [2.95, 3.93, 5.59], [4.73, 4.18, 9.56], [10.52, 2.97, 6.97], [8.26, 3.65, 2.17], [10.74, 10.87, 2.77], [7.37, 11.25, 1.66], [1.8, 1.87, 9.6]], "N": [[7.1, 4.91, 4.6], [3.44, 1.24, 2.5], [9.13, 10.29, 9.59], [7.56, 10.49, 6.57], [4.24, 8.37, 10.37], [5.44, 4.67, 6.79], [7.33, 8.37, 11.38], [9.8, 0.68, 0.52], [10.84, 9.8, 7.08]], "O": [[5.16, 0.1, 0.5], [8.97, 3.75, 8.74], [0.12, 4.61, 9.48], [7.4, 8.36, 8.5], [0.93, 2.09, 4.12], [3.71, 11.29, 9.52], [9.63, 5.82, 6.29], [8.72, 8.51, 2.53], [0.88, 10.76, 4.73], [6.36, 5.94, 10.71], [2.63, 6.03, 9.34], [3.22, 0.86, 5.28], [6.21, 10.66, 9.79], [3.8, 6.18, 0.32], [5.68, 7.54, 1.8], [3.85, 2.07, 11.13], [4.89, 9.51, 7.62], [2.27, 4.05, 2.54], [2.25, 8.73, 5.78], [9.32, 6.13, 10.15], [2.25, 3.69, 7.97], [8.31, 6.29, 1.26], [11.38, 7.81, 5.03], [6.35, 7.6, 6.05], [5.73, 0.08, 4.31], [10.1, 3.46, 11.33], [0.95, 0.97, 6.99], [1.05, 1.84, 0.92], [8.56, 11.41, 3.92], [5.79, 1.84, 9.3], [4.2, 6.25, 4.62], [0.83, 6.22, 7.22], [11.25, 7.06, 1.64], [4.99, 2.91, 4.47], [10.87, 3.28, 2.23], [11.16, 9.68, 0.26], [9.8, 0.71, 7.74], [0.23, 11.36, 9.62], [1.73, 9.06, 2.08], [0.47, 4.9, 4.81], [6.08, 2.56, 1.53], [7.14, 1.91, 5.89], [9.62, 6.01, 3.63], [1.33, 7.63, 11.07], [9.69, 3.46, 4.63]]}}, "density": {"method": "The volume that VASP's r²SCAN+rVV10 gave after the learned potential's quench.", "known_error": "It was 4% from the measured density (root mean square) in 45 oxide glasses and dense films.", "g_per_cm3": 4.38}, "thermal_conductivity": {"method": "Calculated by the harmonic theory of Allen and Feldman, in r²SCAN+rVV10 without spin, by our plane-wave PAW DFT code. That relaxed the cell's atoms again at its volume, to 0.003 eV/Å, and found its force constants by perturbation theory, at 500 eV and Γ. They were interpolated to 4×4×4 wavevectors, with the long-ranged forces of the Born charges. A mode's diffusivity sums its couplings to the others by the heat flux, and we gave that sum's delta function a Gaussian's standard deviation of 1.2 meV, which is four spacings of the lower half of the modes. The modes have Bose–Einstein statistics, and the structure is frozen at every temperature. Anharmonicity, the long free paths of sound waves, any electrons' heat and a film's interfaces are left out.", "known_error": "It usually reads low, and it failed its check on films. For about 55 bulk oxide glasses at room temperature, it gave a median 0.8 of the measured value, and 0.65 to 1.1 for eight in ten. About a quarter of those were measured as diffusivities, which we multiplied by our own heat capacities. For 19 oxide and nitride films the median was 0.8 too, but that range was 0.5 to 1.6, and it predicted the changes between one laboratory's films no better than assuming none. In–Zn and In–Ga–Zn oxides read 0.45 to 0.75, and no oxide of Hf or Zr could be checked. Other temperatures are nearly unchecked, and the cold values can be much lower still, as Si₃N₄'s was at 100 K.", "at_300_k_w_per_m_k": 0.673, "along_x_y_and_z_at_300_k_w_per_m_k": [0.733, 0.659, 0.627], "by_temperature_w_per_m_k": {"100 K": 0.338, "150 K": 0.467, "200 K": 0.56, "250 K": 0.626, "300 K": 0.673, "400 K": 0.732, "500 K": 0.765, "600 K": 0.785}}, "dielectric_response": {"method": "Perturbation theory in r²SCAN+rVV10 by our DFT code, on a shifted 2×2×2 mesh, with the ions' part from the harmonic modes at Γ. One soft mode can dominate that part in a cell.", "known_error": "These weren't themselves checked against measurements. In 356 oxide cells both constants were a median 2% above those of a method in VASP, whose static constant erred by about 25% against measured oxides. That one was 1.6 to 1.8 times too high for five of nine films with much La or Zr, and only 0.4 to 0.6 of the four highest measured constants, those of Nb₂O₅, SrTa₂O₆, LaLuO₃ and a bismuth borate.", "electronic_dielectric_constant": 3.34, "static_dielectric_constant": 13.6, "mean_born_charges_e": {"Al": 2.46, "Ba": 2.64, "N": -2.31, "O": -2.07}}, "run_times": ["r²SCAN+rVV10 relaxation, perturbation theory with a field and Allen–Feldman sums in our DFT code (99 atoms): 429 s on 16 vCPUs (AMD EPYC)."]}